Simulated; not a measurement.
{"formula": "CmSb3O9", "space_group": "Cmcm", "property": "electric field gradients and quadrupole couplings", "method": {"name": "r²SCAN", "program": "dft", "known_error": "In our tests on 74 crystals, none a known magnet or with a U, 83 quadrupole couplings lay typically 10% from the measured ones, but small ones can be far off, and in four salts with nearly degenerate d orbitals Fe's Mössbauer splittings were mostly 1.6 to 3 times too large."}, "notes": ["The gradients are for atoms at rest. Vzz is the tensor's principal value of largest size. A coupling is the size of eQVzz/h, for the isotope's tabulated quadrupole moment Q (Stone, IAEA, INDC(NDS)-0833, 2021). A site's number counts its element's sites in the structure's order.", "Spin–orbit coupling is left out, which can move the gradients at and beside Cm and Sb. In our tests it moved some heavy elements' by next to nothing, and Bi's in Bi₂Se₃ by over half.", "The gradients are those of the magnetic state, whose order, uneven filling of the orbitals or slight distortion can give a site a gradient or an asymmetry that the structure's symmetry forbids. Where it makes a site's atoms differ, the largest is given. An NQR line leaves out the hyperfine field of that order, which would split it.", "The remaining notes are on the crystal's structure and ground state.", "Nearly all the compounds of Cm from which the hull is built are copies of like elements' compounds, so a missing competing phase is likelier than usual.", "The gap in r²SCAN is typically 20 to 30% too narrow, by our tests.", "r²SCAN can choose the wrong magnetic order, or give one to a crystal that really has none."], "caution": "Some of these results are doubtful; see the notes after them.", "structure": {"cell": {"a": 6.561, "b": 8.837, "c": 11.656}, "sites": [["Cm", "4c", 0, 0.2525, 0.25], ["Sb", "4a", 0, 0, 0], ["Sb", "8f", 0, 0.3781, 0.5925], ["O", "4c", 0, 0.5533, 0.25], ["O", "8f", 0, 0.1629, 0.6173], ["O", "8f", 0, 0.3945, 0.0745], ["O", "16h", 0.1953, 0.1135, 0.1008]], "relaxed_in": "r²SCAN", "starting_structure": "a guess, made by putting other elements into another crystal's structure, with its cell estimated from like compounds, by learned potentials and a fit to DFT's volumes"}, "values": {"sites": {"Cm": {"Vzz_1e21_V_per_m2": null}, "Sb1": {"Vzz_1e21_V_per_m2": 4.26, "asymmetry": 0.91, "Vzz_axis": "along a", "isotope": "121Sb", "quadrupole_coupling_size_MHz": 55.9, "highest_NQR_line_MHz": 15.0}, "Sb2": {"Vzz_1e21_V_per_m2": 5.6, "asymmetry": 0.13, "Vzz_axis": "along a (towards a neighbouring O)", "isotope": "121Sb", "quadrupole_coupling_size_MHz": 73.5, "highest_NQR_line_MHz": 22.0}, "O1": {"Vzz_1e21_V_per_m2": -9.91, "asymmetry": 0.98, "isotope": "17O", "quadrupole_coupling_size_MHz": 6.14, "highest_NQR_line_MHz": 1.63}, "O2": {"Vzz_1e21_V_per_m2": 12.0, "asymmetry": 0.65, "isotope": "17O", "quadrupole_coupling_size_MHz": 7.44, "highest_NQR_line_MHz": 2.09}, "O3": {"Vzz_1e21_V_per_m2": -8.88, "asymmetry": 0.67, "isotope": "17O", "quadrupole_coupling_size_MHz": 5.49, "highest_NQR_line_MHz": 1.54}, "O4": {"Vzz_1e21_V_per_m2": -10.7, "asymmetry": 0.89, "isotope": "17O", "quadrupole_coupling_size_MHz": 6.65, "highest_NQR_line_MHz": 1.79}}}, "ground_state": {"method": "r²SCAN", "program": "dft", "energy_above_hull_meV_per_atom": 0, "magnetic_order": "antiferromagnetic", "kind_of_order_is_decided_in_this_method": false}, "notes_on_the_results": {"notes": ["In 10²¹ V/m², Vzz comes out as −81.8 (asymmetry 0.80) at Cm. That isn't given as a value, since the f shell may be partly filled, and this calculation can't be relied on for which of its orbitals are filled.", "By Löwdin's projections, Sb1's p orbital along the axis of Vzz holds 0.58 electrons, and the two across it 0.58 each on average; Sb2's p orbital along the axis of Vzz holds 0.60 electrons, and the two across it 0.58 each on average. These counts move charge from anions to cations, so they compare only between sites with like neighbours, and to about 0.03 electron. In our tests an imbalance of under 0.2 electron followed the gradient poorly.", "Where the asymmetry is near 1, Vzz's sign and axis say little.", "The remaining notes are on the crystal's structure and ground state.", "The magnetic order is undecided, since the lowest states are too close to rank with confidence.", "The gap depends on the order: in r²SCAN and on the same k-points, another state, with a net moment of 7.0 μB per formula unit, has a gap that is 0.09 eV narrower."]}, "run_times": {"this_property": ["r²SCAN single point with electric field gradients (26 atoms, 144 k-points, spin-polarised): 85 s on 16 vCPUs (Intel Xeon).", "r²SCAN single point (26 atoms, 144 k-points, spin-polarised): 83 s on 16 vCPUs (Intel Xeon).", "Together these used 45 vCPU-minutes."]}}